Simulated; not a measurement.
{"property": "capture of carriers at a defect's level", "host": "β-Ga₂O₃", "formula": "Ga2O3", "space_group": "C2/m", "defect": "Cu on a site of Ga", "symbol": "Cu_Ga", "level": "(0/-1)", "lies_on": "site 2 of Ga's 2 kinds (6 O at a mean 2.00 Å in the crystal)", "series": ["Capture at the levels of Cu_Ga in β-Ga₂O₃", "Capture at the (0/-1) level of Cu_Ga in β-Ga₂O₃, alone and with a neighbouring defect", "Capture at the (0/-1) level of defects on a site of Ga in β-Ga₂O₃", "Capture at the (0/-1) level of Cu on a cation's site, in several hosts"], "method": "Every value is calculated by DFT, and not measured, in our plane-wave PAW DFT code. Each is under its method's name: the screened hybrid HSE06; DD-r²SCAN, which is r²SCAN with a share of 1/ε∞ = 0.265 of unscreened exact exchange; the middle-range hybrid HISS; or plain r²SCAN, whose gap is too narrow. The cell has 170 sites, on r²SCAN's lattice, with one mean-value k-point and smooth cutoffs centred on 510 eV (HSE06 and HISS) and 540 eV (DD-r²SCAN and r²SCAN). Each charge's start came from a search of many sites, shapes and spins in r²SCAN and HSE06. HSE06 relaxed those starts. To find two states that a downhill path joins, one charge's structure is then given the other charge and relaxed. Each method relaxed both states at those spins, and followed each along the line through the minima, with closed shells kept unpolarised. Lower electronic states were searched for at both minima's structures, and not at the other points. The points take a looser SCF tolerance than the default, which moved a test's energy by under 0.2 meV. Where the carrier leaves its orbital on the defect, the difference of the two curves is extended as a straight line. Levels have Kumagai and Oba's correction (Phys. Rev. B 89, 195205), and count from that method's own band edges. The ions beyond the cell are added, as a second vibration that a point charge displaces, to the relaxation energies, Huang–Rhys factors, light, barriers and cross-sections. Cross-sections follow Alkauskas, Yan and Van de Walle (Phys. Rev. B 90, 075202), on each method's anharmonic curves. All take HSE06's electron–phonon coupling with the bands within 26 meV of the edge, uncorrected for the cell's charge, and a point charge's Sommerfeld factor at HSE06's harmonic mean mass. That analysis is by our own code. There is no spin–orbit coupling, dispersion term, vibrational entropy or narrowing of the gap by vibrations.", "lab_check": {"result": "This kind missed most of the marks that were set before it was compared with measurements. Only its levels passed. The figures are HSE06's, mostly for Si, Ge and GaN, and no gate oxide or silicon nitride was checked.", "levels": "Passed in HSE06 and DD-r²SCAN, and missed in the other two. 55 of 57 were found, and missed by 0.13 eV on average (10% of the gap), and by up to 0.67. DD-r²SCAN's missed by 0.13, HISS's by 0.18 and r²SCAN's by 0.28. Differences within a host missed by 0.14 eV, which is 90% of their mean size, though those over 0.2 eV had the right sign in 93% of pairs. The only three in oxides (Ga₂O₃ and ZnO) were all about 0.4 eV too shallow (34 to 71% of their depth). HSE06's gaps of GaN and AlN are 8% too narrow, and the other hybrids' 5 to 16% too wide. Oxides' gaps may be further off.", "relaxation_energies": "Missed. 20 were too large by 0.17 eV on average (53% of the measured mean), as an offset and not a factor, and the other hybrids' were larger still. In GaN about 0.07 eV of that comes from how the measured ones are defined. Changes within a host were good to 28%, and those over 0.1 eV had the right sign in 96% of pairs. Ten phonon energies were 37% too low, largely as they leave out the ions beyond the cell.", "light": "Missed. All 16 energies were too low, by 0.45 eV on average (17%; DD-r²SCAN's missed by 12% and HISS's by 11%) and by up to 1.3 in ZnO, though changes over 0.2 eV within a host all had the right sign. Ten widths in GaN were within 11% on average, but their order was unreliable.", "cross_sections": "Missed badly. 30 of 44 got a value. The 16 that release under three times their relaxation energy were off by a median factor of 10, and by up to 10⁵. The other 14 were off by a median factor of about 6,000, and by up to 10¹⁰ or more, nearly all too low, as were all 7 at attractive centres.", "barriers": "Missed. The cross-sections' own had a value for only 11, which missed by 0.02 eV on average, or as much as their size. Of the 16 classical barriers on the curves, 8 were under 0.1 eV, and the rest were 0.12 to 2.3 eV. So a high barrier or a small cross-section here doesn't show that the real capture is slow."}, "known_error": "A random sample, of 69 levels of 25 defects, was repeated in HSE06 in a cell about twice as large, at one k-point. In gaps over 2 eV the levels moved by 0.3% of the gap on average, the relaxation energies by 1.5% of their mean and the barriers by 5% of theirs. In narrower gaps those were 1.3%, 7% and 27%, the last mostly in a few cases. Cross-sections typically moved under twofold, but at worst by over 10⁵ (in Ge). By the later, fuller set of those repeats, about one in nine distances between the minima, and one in seven Huang–Rhys factors, moved by 10% or more. Searching 26 crossings in all coordinates changed their barriers by about 20% of their mean, and lowered 5 by over 0.1 eV. In a small cell, VASP's HSE06 repeated 172 sums of the two relaxation energies to 0.3% of their mean in the wider gaps, and to 0.5% in the narrower. In one more it ended in another electronic state, and was 55% higher. A barrier that rests on an extended curve is rough. Searching 47 defects again, with three times the random moves, found a state that was over 0.1 eV lower at 5 of their 154 stable charges (3%), all in oxides.", "definitions": "Q is the mass-weighted distance along the straight line from the higher charge's minimum (x = 0) to the lower's (x = 1). A charge's relaxation energy is its energy at the other's structure above its own minimum. Its phonon energy is from the cell's curvature along Q about that minimum, and its Huang–Rhys factor counts the phonons in its relaxation. A barrier on the curves is the least classical energy at which the two states meet, with the carrier at its band's edge. Tunnelling or a crossing off the line can make a real activation energy far lower, and a repulsive centre's field adds to it. Marcus's is (released − λ)²/4λ, for the mean relaxation energy λ, where the two are within twofold. A capture is inverted if it releases more than the final charge's relaxation energy. Light's energies are vertical ones, between the level and that band's edge. They're given where they lie in the gap and both charges keep the carrier on the defect, and don't show that it glows. A width is at half height, for a Gaussian. It takes one vibration along the line for all those in the cell, and so is narrower than they would give wherever soft and stiff ones both take part. A cross-section is for direct capture by many phonons alone, into one final structure, and is the coefficient over √(3kT/m), with the density-of-states mass. It leaves out capture through excited or hydrogen-like states, other vibrations, Auger capture and light, so a real one can be far larger. The carrier is taken to be in its band, though many oxides trap holes by themselves. A host's atom between the sites, with an empty site beside it, has sometimes just swung aside by about 1 Å, with its bonds whole. A small v is a vacancy.", "notes_with_values_in_HSE06_unless_they_name_another_method": ["In this host HSE06 traps a hole with no defect, about 0.24 eV from its band's edge. So a defect binds one only by as much as its level is deeper than that."], "band_gap_eV": {"HSE06": 4.21, "DD-r²SCAN": 5.54, "HISS": 5.39, "r²SCAN": 3.02}, "level_above_valence_band_eV": {"HSE06": 2.07, "DD-r²SCAN": 2.66, "HISS": 2.29, "r²SCAN": 1.8}, "distance_between_the_minima_u½Å": {"HSE06": 1.78, "DD-r²SCAN": 1.81, "HISS": 1.85, "r²SCAN": 1.69}, "longest_move_of_an_atom_Å": {"HSE06": 0.18, "DD-r²SCAN": 0.17, "HISS": 0.18, "r²SCAN": 0.15}, "part_of_each_relaxation_energy_from_ions_beyond_the_cell_eV": 0.3, "states": [{"charge": 0, "net_spin_μB": 2, "structure_in_HSE06": "One Cu lies on a 6-fold site of Ga, with 6 O at 1.94 to 2.05 Å.", "relaxation_energy_eV": {"HSE06": 0.95, "DD-r²SCAN": 1.04, "HISS": 1.05, "r²SCAN": 0.83}, "phonon_energy_meV": {"HSE06": 45, "DD-r²SCAN": 47, "HISS": 46, "r²SCAN": 42}, "Huang_Rhys_factor": {"HSE06": 18.0, "DD-r²SCAN": 20.0, "HISS": 20.0, "r²SCAN": 16.0}}, {"charge": -1, "net_spin_μB": 1, "structure_in_HSE06": "One Cu lies on a 6-fold site of Ga, with 6 O at 1.95 to 2.26 Å.", "relaxation_energy_eV": {"HSE06": 1.0, "DD-r²SCAN": 1.1, "HISS": 1.12, "r²SCAN": 0.88}, "phonon_energy_meV": {"HSE06": 41, "DD-r²SCAN": 43, "HISS": 43, "r²SCAN": 40}, "Huang_Rhys_factor": {"HSE06": 21.0, "DD-r²SCAN": 22.0, "HISS": 23.0, "r²SCAN": 18.0}}], "electron_capture": {"reaction": "Cu_Ga(0) + e⁻ → Cu_Ga(-1)", "centre": "neutral", "energy_released_eV": {"HSE06": 2.14, "DD-r²SCAN": 2.88, "HISS": 3.1, "r²SCAN": 1.22}, "barrier_rests_on_an_extended_curve_in": "HSE06, DD-r²SCAN, HISS and r²SCAN", "barrier_on_the_curves_eV": {"r²SCAN": 0.03}, "Marcus's_barrier_eV": {"HSE06": 0.35, "DD-r²SCAN": 0.76, "HISS": 0.93, "r²SCAN": 0.04}, "emitted_light_eV": {"HSE06": 1.14, "DD-r²SCAN": 1.78, "HISS": 1.98, "r²SCAN": 0.34}, "its_width_at_0_K_eV": {"HSE06": 0.56, "DD-r²SCAN": 0.59, "HISS": 0.59}, "absorbed_light_that_frees_the_carrier_eV": {"HSE06": 3.09, "DD-r²SCAN": 3.92, "HISS": 4.15, "r²SCAN": 2.05}, "doubts_on_the_cross_section": "With the coupling at Cu_Ga(0) instead, HSE06 gives 3.7e-21 cm².", "direct_multiphonon_cross_section_at_300_K_cm²": {"HSE06": 2.3e-19, "DD-r²SCAN": 2e-22, "HISS": 7.2e-24, "r²SCAN": 1.3e-16}, "its_range_among_the_hybrids_in_decades": 4.5, "in_HSE06": {"coupling_eV_per_u½Å": 0.0085, "coupling_taken_at": "Cu_Ga(-1)", "Sommerfeld_factor_at_300_K": 1.0, "coefficient_at_300_K_cm³_per_s": 5.1e-12, "cross_section_cm²": {"150 K": 1.1e-19, "450 K": 6e-19}, "its_activation_energy_near_300_K_eV": 0.05}}, "hole_capture": {"reaction": "Cu_Ga(-1) + h⁺ → Cu_Ga(0)", "centre": "attractive", "energy_released_eV": {"HSE06": 2.07, "DD-r²SCAN": 2.66, "HISS": 2.29, "r²SCAN": 1.8}, "barrier_rests_on_an_extended_curve_in": "r²SCAN", "Marcus's_barrier_eV": {"HSE06": 0.31, "DD-r²SCAN": 0.59, "HISS": 0.33, "r²SCAN": 0.26}, "emitted_light_eV": {"HSE06": 1.12, "DD-r²SCAN": 1.62, "HISS": 1.24, "r²SCAN": 0.97}, "its_width_at_0_K_eV": {"HSE06": 0.51, "DD-r²SCAN": 0.54, "HISS": 0.54, "r²SCAN": 0.48}, "absorbed_light_that_frees_the_carrier_eV": {"HSE06": 3.06, "DD-r²SCAN": 3.76, "HISS": 3.41, "r²SCAN": 2.68}, "doubts_on_the_cross_section": "An attractive centre often captures much faster through its hydrogen-like states.", "direct_multiphonon_cross_section_at_300_K_cm²": {"HSE06": 1.8e-17, "DD-r²SCAN": 2.1e-20, "HISS": 6.2e-18, "r²SCAN": 5.6e-17}, "its_range_among_the_hybrids_in_decades": 2.9, "in_HSE06": {"coupling_eV_per_u½Å": 0.011, "coupling_taken_at": "Cu_Ga(0)", "Sommerfeld_factor_at_300_K": 28.0, "coefficient_at_300_K_cm³_per_s": 1.1e-10, "cross_section_cm²": {"150 K": 1.1e-17, "450 K": 4.4e-17}, "its_activation_energy_near_300_K_eV": 0.04}}, "agreement_between_methods": {"the_level_lies": {"in the gap's lower half": "HSE06, DD-r²SCAN and HISS", "in the gap's upper half": "r²SCAN"}, "the_lower_barrier_on_the_curves_is": {"the electron's": "HSE06, DD-r²SCAN and r²SCAN", "the hole's": "HISS"}, "the_electron's_capture_is": {"inverted": "HSE06, DD-r²SCAN, HISS and r²SCAN"}, "the_hole's_capture_is": {"inverted": "HSE06, DD-r²SCAN, HISS and r²SCAN"}, "range_of_λ_among_the_hybrids_as_percent_of_its_mean": 11}, "atoms_in_HSE06": {"orbital_that_takes_the_carrier": "By Löwdin's projections at x = 0.5 and one k-point, which can make like atoms differ, it has 49% on Cu1 (mostly d), 15% on O2 (mostly p), 12% on O3 (mostly p), 9% on O6 (mostly p) and 8% on O5 (mostly p), and 0% on the half of the atoms that is furthest from the defect.", "bonds_and_near_distances_that_change_most_Å_from_0_to_-1": ["O6–Cu1 2.049 → 2.259", "O5–Cu1 2.049 → 2.198", "O2–Cu1 1.965 → 2.092", "O3–Cu1 1.965 → 2.044", "Ga2–O6 2.069 → 2.008", "Ga1–O2 1.940 → 1.880"], "columns": "atom | place at x = 0, in Å from the defect's middle | move to x = 1, in Å | moments at x = 0 and 1, in μB | Bader charges likewise", "nearest_atoms": ["Cu1 | 0.00 0.00 0.00 | 0.01 0.00 -0.07 | 1.11 0.79 | 1.56 1.32", "O1 | -1.90 0.00 -0.39 | 0.00 0.00 -0.02 | 0.10 0.05 | -1.27 -1.31", "O2 | 0.36 1.51 -1.20 | 0.08 0.15 -0.07 | 0.16 0.01 | -1.24 -1.33", "O3 | 0.36 -1.51 -1.20 | 0.05 -0.11 -0.04 | 0.16 0.03 | -1.24 -1.32", "O4 | 1.88 0.00 0.64 | -0.01 -0.01 0.02 | 0.14 0.06 | -1.27 -1.31", "O5 | -0.16 1.53 1.36 | 0.01 0.11 0.04 | 0.11 0.02 | -1.28 -1.33", "O6 | -0.16 -1.53 1.36 | 0.01 -0.15 0.07 | 0.11 0.01 | -1.28 -1.34", "Ga1 | 0.00 3.04 -0.05 | 0.01 0.00 -0.01 | 0.00 0.00 | 2.05 2.05", "Ga2 | 0.00 -3.04 -0.05 | 0.00 0.00 0.01 | 0.00 0.00 | 2.05 2.05"]}, "curves_in_HSE06": {"columns": "x | Q in u½Å | the cell's energy in eV above its own minimum, of Cu_Ga(0) | of Cu_Ga(-1). Brackets mark a point that the curve leaves out, as one charge's electrons are changing their state there or before it, and a dash one that wasn't obtained.", "points": ["-1.63 | -2.90 | 2.637 | –", "-1.24 | -2.21 | 1.429 | –", "-0.85 | -1.52 | 0.626 | –", "-0.44 | -0.79 | 0.159 | (1.430)", "0.00 | 0.00 | 0.000 | 0.702", "0.25 | 0.44 | 0.045 | 0.386", "0.50 | 0.89 | 0.175 | 0.167", "0.75 | 1.33 | 0.379 | 0.041", "1.00 | 1.78 | 0.651 | 0.000", "1.46 | 2.60 | 1.299 | 0.130", "2.00 | 3.56 | 2.233 | 0.582", "2.58 | 4.58 | (3.177) | 1.380", "3.21 | 5.71 | – | 2.578"]}, "host_crystal": {"primitive_cell_Å": ["0.0000 3.0398 0.0000", "-1.3888 0.0000 5.6410", "6.1283 -1.5199 0.0022"], "supercell_matrix": [[-2, -2, -1], [-4, 1, 0], [1, -1, -2]], "nearest_image_Å": 12.6, "means_over_directions_in_r²SCAN": {"optical_permittivity": 3.78, "static_permittivity": 11.0, "mean_longitudinal_optical_phonon_meV": 80}, "masses_of_one_band_and_valley_in_HSE06": {"electron": {"density_of_states": 0.27, "harmonic_mean": 0.27}, "hole": {"density_of_states": 3.7, "harmonic_mean": 3.6}}}, "run_times": ["HSE06 relaxation and search for lower electronic states in our DFT code, 3 runs (170 atoms): 26 to 38 s each on one H100.", "HSE06 in our DFT code: both charges' relaxations, the points of both curves, and the searches for lower electronic states (170 atoms): 242 s on one H100.", "HSE06 relaxation of the perfect supercell, and band edges in the primitive cell, in our DFT code (170 atoms): 19 s on one H200.", "HSE06 electron–phonon couplings with the band edges in our DFT code (170 atoms): 222 s on one H100.", "DD-r²SCAN in our DFT code: both charges' relaxations, the points of both curves, and the searches for lower electronic states (170 atoms): 355 s on one H100.", "DD-r²SCAN relaxation of the perfect supercell, and band edges in the primitive cell, in our DFT code (170 atoms): 17 s on one H200.", "HISS in our DFT code: both charges' relaxations, the points of both curves, and the searches for lower electronic states (170 atoms): 336 s on one H100.", "HISS relaxation of the perfect supercell, and band edges in the primitive cell, in our DFT code (170 atoms): 51 s on one H200.", "r²SCAN in our DFT code: both charges' relaxations, the points of both curves, and the searches for lower electronic states (170 atoms): 834 s on 32 vCPUs (AMD EPYC).", "r²SCAN relaxation of the perfect supercell, and band edges in the primitive cell, in our DFT code (170 atoms): 20 s on 32 vCPUs (AMD EPYC)."]}